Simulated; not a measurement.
{"formula": "Na4Ga3Si3O12Cl", "space_group": "P-43n", "property": "Bader charges", "method": {"name": "r²SCAN, with Bader's analysis of the density", "program": "our DFT code", "known_error": "In our tests on over 100 crystals, our DFT code's and VASP's mean charges of an element differed by 0.01 e in the median, and by about 0.3 e at most, in perchlorates, where our DFT code's match a calculation with all the electrons."}, "notes": ["A Bader charge is not an oxidation state: in a salt it's usually smaller, and in an alloy it also counts how the atoms share the space.", "Our own script averages the atoms' charges, and gives any maximum of the density on a bond between two like atoms of a non-metal or metalloid to those atoms.", "The remaining notes are on the crystal's structure and ground state.", "The gap in r²SCAN is typically 20 to 30% too narrow, by our tests."], "structure": {"cell": {"a": 8.942}, "sites": [["Na", "8e", 0.1731, 0.1731, 0.1731], ["Ga", "6c", 0.25, 0.5, 0], ["Si", "6d", 0.25, 0, 0.5], ["O", "24i", 0.0738, 0.3663, 0.6507], ["Cl", "2a", 0, 0, 0]], "relaxed_in": "r²SCAN", "starting_structure": "a calculated one from the Materials Project"}, "values": {"mean_charges_e": {"Na": 0.89, "Ga": 2.0, "Si": 3.32, "O": -1.56, "Cl": -0.87}, "mean_basin_volumes_Å3": {"Na": 9.5, "Ga": 9.0, "Si": 2.8, "O": 18.9, "Cl": 45.2}}, "ground_state": {"method": "r²SCAN", "program": "our DFT code", "energy_above_hull_meV_per_atom": 0, "magnetic_order": "none"}, "notes_on_the_results": {"notes": ["The basins leave out 3% of the cell, where the density is under 0.001 electrons per bohr³."]}, "run_times": {"this_property": ["Our DFT code, r²SCAN single point with Bader charges (46 atoms, 54 k-points): 32 s on 16 vCPUs (AMD EPYC)."]}}